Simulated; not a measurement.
{"formula": "Li2Ag2Au2InAl", "space_group": "P-4m2", "property": "plasma frequency and Fermi velocity", "method": {"name": "r²SCAN", "program": "The DFT code and BoltzTraP2 26.3.1", "known_error": "In our tests on 28 metals, its plasma frequencies missed the measured ones by 13% in the median and were mostly too high, most of all in the magnets Fe and FeSn, at 1.7 and 2.6 times the measured."}, "notes": ["BoltzTraP2 interpolated the bands from 390 irreducible k-points. The sums over the Fermi surface are at 300 K, without spin–orbit coupling. The plasma frequency is Drude's, unscreened. All electrons are taken to have one mean free path λ, which isn't calculated. Correlations that make electrons heavier are left out."], "structure": {"cell": {"a": 4.415, "c": 6.739}, "sites": [["Li", "1a", 0, 0, 0], ["Li", "1c", 0.5, 0.5, 0.5], ["Ag", "2g", 0, 0.5, 0.2687], ["Au", "2g", 0, 0.5, 0.7228], ["In", "1b", 0.5, 0.5, 0], ["Al", "1d", 0, 0, 0.5]], "relaxed_in": "r²SCAN", "starting_structure": "a calculated one from the Open Quantum Materials Database"}, "values": {"plasma_frequency_eV": 7.59, "rms_fermi_velocity_1e5_m_per_s": 12.0, "resistivity_times_mean_free_path_1e-16_ohm_m2": 10.5, "lowest_plasma_frequency_eV": 7.38, "highest_plasma_frequency_eV": 7.7, "resistivity_times_mean_free_path_along_best_axis_1e-16_ohm_m2": 10.1, "resistivity_times_mean_free_path_along_worst_axis_1e-16_ohm_m2": 11.3}, "ground_state": {"method": "r²SCAN", "program": "dft", "energy_above_hull_meV_per_atom": 3, "magnetic_order": "none"}, "notes_on_the_results": {"notes": ["The plasma frequency is 7.70 eV in the ab plane and 7.38 along c, with a root mean square of 7.59. On their own k-mesh, these sums have 0.25 states per eV and atom at the Fermi level.", "The resistivity times λ is 10.1 × 10⁻¹⁶ Ω m² in the ab plane and 11.3 along c, with a harmonic mean of 10.5."]}, "run_times": {"this_property": ["r²SCAN single point with band energies, 2 runs (8 atoms, 384 k-points): 25 s (bands at 72 k-points) and 30 s (bands at 160 k-points) on 4 vCPUs (Intel Xeon).", "r²SCAN single point with band energies, 3 runs (8 atoms, 384 k-points): from 14 s (bands at 390 k-points) to 25 s (bands at 320 k-points) on 16 vCPUs (Intel Xeon), summing to 61 s.", "BoltzTraP2, band interpolation and Boltzmann transport, 3 runs (8 atoms, 5 bands): from 8 s (160 irreducible k-points) to 9 s (390 irreducible k-points) on 4 vCPUs (AMD EPYC), summing to 26 s.", "Together these used 22 vCPU-minutes."]}}